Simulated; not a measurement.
{"formula": "CaPt2Zn9", "space_group": "I4_1/amd", "property": "Bader charges", "method": {"name": "r²SCAN, with Bader's analysis of the density", "program": "our DFT code", "known_error": "In our tests on over 100 crystals, our DFT code's and VASP's mean charges of an element differed by 0.01 e in the median, and by about 0.3 e at most, in perchlorates, where our DFT code's match a calculation with all the electrons."}, "notes": ["Sites are numbered by element in the order of the structure's list, and are given only where an element's atoms differ by 0.05 e or more.", "A Bader charge is not an oxidation state: in a salt it's usually smaller, and in an alloy it also counts how the atoms share the space.", "Our own script averages the atoms' charges, and gives any maximum of the density on a bond between two like atoms of a non-metal or metalloid to those atoms.", "Electrons between the atoms, as in an electride, count as an atom's unless the density has a maximum there.", "The values leave out spin–orbit coupling."], "values": {"mean_charges_e": {"Ca": 1.43, "Pt": -1.25, "Zn": 0.12}, "charges_of_unlike_sites_e": {"Zn1": 0.4, "Zn2": 0.08}, "mean_basin_volumes_Å3": {"Ca": 14.5, "Pt": 22.2, "Zn": 14.6}}, "structure": {"origin_choice": 2, "cell": {"a": 10.508, "c": 6.899}, "sites": [["Ca", "4a", 0, 0.75, 0.125], ["Pt", "8d", 0, 0, 0.5], ["Zn", "4b", 0, 0.25, 0.375], ["Zn", "32i", 0.1219, 0.041, 0.1795]], "relaxed_in": "r²SCAN", "starting_structure": "a calculated one from the Alexandria database"}, "ground_state": {"method": "r²SCAN", "program": "our DFT code", "energy_above_hull_meV_per_atom": 10, "magnetic_order": "none"}, "run_times": {"this_property": ["Our DFT code, r²SCAN single point with Bader charges (24 atoms, 256 k-points): 68 s on 16 vCPUs (Intel Xeon)."]}}